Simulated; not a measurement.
{"formula": "Y4C5", "space_group": "Pbam", "property": "optical response and colour of a metal", "method": {"name": "r²SCAN", "program": "dft", "known_error": "In our tests on 21 metals, its reflectance near 633 nm missed the measured one by 4 percentage points in the median, but by 19 to 28 in copper, TiN and AuAl₂, and in an earlier test by 38 in VN."}, "notes": ["The spectrum is that of independent particles, without local fields or spin–orbit coupling. The free electrons' damping isn't calculated, but taken as 0.1 eV. The transitions between bands are smeared by 0.1 eV, and their lifetimes, which would smooth peaks and dips, are left out.", "A reflectance is a flat surface's at normal incidence, and the colour is that of its mirror reflection in daylight. They and ε are means over polarisations. The film is free-standing and has that mean ε, and the sunlight is AM1.5G. The sphere is far smaller than the wavelength, and a value for a range is a mean over photon energy.", "The lowest plasmon is taken as the first energy at which ε₁ rises through zero with an ε₂ under 2, or under 5 if that zero is sharp. The strongest peak of energy loss can lie far higher. Over 8 eV ε₁ often grazes zero, so the plasmon can be many eV wide, and another zero could have counted. Its energy hasn't been tested against measurement."], "structure": {"cell": {"a": 6.592, "b": 11.964, "c": 3.673}, "sites": [["Y", "4g", 0.1067, 0.1957, 0], ["Y", "4h", 0.2434, 0.9574, 0.5], ["C", "2a", 0, 0, 0], ["C", "4h", 0.0991, 0.656, 0.5], ["C", "4h", 0.1388, 0.7645, 0.5]], "relaxed_in": "r²SCAN", "starting_structure": "a calculated one from the Materials Project"}, "values": {"unscreened_plasma_energy_of_free_electrons_eV": 3.3, "least_unscreened_plasma_energy_over_polarisations_eV": 2.6, "polarisation_of_plasmon_and_onset": "along c", "lowest_plasmon_eV": 12.66, "interband_onset_eV": null, "reflectance_percent": {"450 nm": 30, "550 nm": 30, "633 nm": 32, "650 nm": 34}, "permittivity_at_633_nm": {"ε1": 1.8, "ε2": 6.7}, "interband_ε2": {"0.5 eV": 14, "0.75 eV": 12, "1 eV": 12, "1.25 eV": 10, "1.5 eV": 9.1, "2 eV": 6.4, "3 eV": 6.1, "5 eV": 5.6}, "colour_CIELAB": {"L*": 62, "a*": 0, "b*": 1, "C*": 1}, "sunlight_absorbed_by_an_opaque_piece_percent": 59, "daylight_through_a_10_nm_film_percent": 52, "width_of_hyperbolic_range_eV": 0.0, "absorption_of_a_small_sphere_in_water_um2_per_um3": {"400 to 700 nm": 21, "700 to 1350 nm": 12}, "mean_interband_ε2_from_800_to_2500_nm": 11}, "ground_state": {"method": "r²SCAN", "program": "dft", "energy_above_hull_meV_per_atom": 0, "magnetic_order": "none"}, "notes_on_the_results": {"notes": ["The free electrons' plasma energy is 3.30 eV (2.6 along a, 3.4 along b and 3.8 along c). The plasmon is given for light polarised along c, where the crystal conducts best. That polarisation's ε₁ first rises through zero at 1.51 eV, but with an ε₂ of 6.9 that is too damped to count as a plasmon. The lowest zero that is sharp, or has little loss, is the plasmon at 12.66 eV.", "Up to 8 eV, the mean ε₂ of the transitions between bands has a local peak of 6.2 at 4.5 eV. For light polarised along c, the ε₂ of the transitions between bands is already over 1 at 0.3 eV, the lowest energy that is looked at, so no onset is given. A clear window, in which it stays under 1 just above the plasmon, is looked for only where the plasmon lies under 5 eV.", "At 633 nm, by axis, ε is 2.2 + 6.7i along a, 3.2 + 7.1i along b and −0.11 + 6.3i along c. Depending on the polarisation, it reflects 31% along a, 30% along b and 35% along c, a contrast of 5 points.", "The absorption of a small sphere of it in water has no strong, clear peak between 0.5 and 5 eV, but rises to 45 μm² per μm³ by 5 eV. The sphere's plasmon needs ε₁ near −3.5 and a small ε₂.", "From 0.73 eV to 1.50 eV, ε₁ is negative for one polarisation and positive for another, and that is the widest of several such stretches. But to count as hyperbolic it has to be larger in size than ε₂ in both, and no such range is 0.05 eV wide. Within that stretch it comes nearest at 1.24 eV, where ε is 0.29 + 12i along a, 2.9 + 12i along b and −4.3 + 7.6i along c."]}, "run_times": {"this_property": ["r²SCAN single point with independent-particle optics (18 atoms, 216 k-points, 127 empty bands): 9.8 min on 16 vCPUs (AMD EPYC)."]}}